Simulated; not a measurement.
{"formula": "Lu2Ti4O11", "space_group": "C2/c", "property": "point defect", "of": {"defect": "Al on Ti's site", "site": ["Ti", "8f", 0.0319, 0.4815, 0.4031]}, "method": {"name": "HSE06 supercell at one k-point, with the atoms held where r²SCAN left them after a search in PBEsol, and corrected for its size", "program": "VASP 6.6.1, with our DFT code for the band gap and the permittivities, and pydefect 0.10.1 for the correction"}, "notes": ["This Al has no valence electron left to give once the defect's charge is −1, so at +1 the further holes are on the host's atoms. Only the nearest neighbours are listed, so longer bonds may be left out.", "In such a compound of Ti, HSE06's gap may be too wide as well as too narrow, and the levels' depths err with it.", "The remaining notes are on the crystal's structure and ground state.", "In a wide-gap oxide of Ti, V, Nb, Ta, Mo or W, the gap in r²SCAN is typically 0 to 15% below the measured edge of absorption, by our tests."], "caution": "Some of these results are doubtful; see the notes after them.", "structure": {"cell": {"a": 13.235, "b": 4.991, "c": 12.79, "beta": 111.08}, "sites": [["Lu", "8f", 0.1883, -0.0021, 0.1156], ["Ti", "8f", 0.0319, 0.4815, 0.4031], ["Ti", "8f", 0.1118, 0.0161, 0.8236], ["O", "4e", 0, 0.6819, 0.25], ["O", "8f", 0.0427, 0.1607, 0.1681], ["O", "8f", 0.0763, 0.3504, 0.5551], ["O", "8f", 0.1275, 0.2024, 0.9545], ["O", "8f", 0.1641, 0.3103, 0.39], ["O", "8f", 0.2202, 0.1539, 0.7885]], "relaxed_in": "r²SCAN", "starting_structure": "a guess, made by putting other elements into another crystal's structure, and relaxing or resizing it with learned potentials"}, "values": {"host_band_gap_eV": 4.81, "stable_charges": [2, 1, -1], "further_charges_may_be_stable": true, "transition_levels": [{"charges": "+2/+1", "above_valence_band_eV": 0.65, "below_conduction_band_eV": 4.15}, {"charges": "+1/-1", "above_valence_band_eV": 1.1, "below_conduction_band_eV": 3.71}]}, "ground_state": {"method": "r²SCAN", "program": "our DFT code", "energy_above_hull_meV_per_atom": 5, "magnetic_order": "none"}, "notes_on_the_results": {"notes": ["Charges from +3 to −1 were calculated, in a supercell of 102 atoms whose images lie 10.0 Å apart. There, at one mean-value k-point, away from Γ, VASP relaxed 15 defect structures with PBEsol, and then, with r²SCAN, the best at each charge that the defect held. A relaxation stops, often at its first step in the second functional, once it is predicted to gain under 4 meV more in the first or 8 meV in the second, and that gain is counted. One that runs out of steps may have up to 50 meV left. The size correction (after Kumagai and Oba) uses a static permittivity of 18 to 47 by axis. Of two sites it is on the one that is lowest at a charge of −1, by 0.11 eV in PBEsol. Its other charges were started only there, and on another site its levels may differ.", "VASP then ran HSE06 on four of the defect's structures and on the perfect cell, with the atoms held. Those are the states that were stable in r²SCAN or might become so, and the hybrid hasn't tested any other charge. The valence-band top is the perfect cell's highest level, moved by r²SCAN's step from its k-point to the true top, and the gap of 4.8 eV is HSE06's by our DFT code.", "As the Fermi level rises through the gap, the defect's charge goes from +2 to +1, then −1. (+2/+1) lies 0.65 eV above the valence-band top and 4.15 eV below the conduction-band bottom. (+1/−1) lies 1.10 eV above the valence-band top and 3.71 eV below the conduction-band bottom. It takes more than one electron at once, but there the charge 0 lies 0.04 eV higher, so near that a negative U isn't shown.", "Counting from the valence-band top, the study from r²SCAN's energies, in the same gap, has (+2/0) at 0.75 eV; (0/−1) at 1.13 eV.", "At a charge of −1, it has 6 O at 1.90 to 2.05 Å, where Ti had 6 O at 1.89 to 2.10 Å. At a charge of +1, it has 6 O at 1.81 to 1.96 Å, where Ti had 6 O at 1.89 to 2.10 Å, and lies 0.4 Å off the site, and two O have formed a bond of 1.55 Å. At a charge of +2, with one unpaired electron and 85% of the atoms' spin on three O, it has 6 O at 1.79 to 2.10 Å, where Ti had 6 O at 1.89 to 2.10 Å, and lies 0.5 Å off the site, and two O have formed a bond of 1.45 Å.", "At a charge of +2, HSE06 leaves a force of 1.5 eV/Å, net of any in the perfect cell, on an atom, so that state might gain up to some tenths of an eV by relaxing."], "on_the_method": {"known_error": "Only two deep acceptors' levels were checked, which were 0.06 and 0.13 eV deeper than measured."}}, "run_times": {"this_property": ["Our DFT code, r²SCAN single point (34 atoms, 30 k-points): 36 s on 4 vCPUs (Intel Xeon).", "Our DFT code, HSE06 single point with band energies (34 atoms, 25 k-points, bands at 5 k-points): 3.6 min on 16 vCPUs (AMD EPYC).", "Our DFT code, r²SCAN single point with band energies (34 atoms, 54 k-points, bands at 4 k-points): 7 s on 16 vCPUs (AMD EPYC).", "Our DFT code, r²SCAN DFPT Γ-point phonons, permittivity and Born charges with their ground state (34 atoms, 30 k-points, further k-points of its own for the field's response): 2.1 min on 16 vCPUs (AMD EPYC).", "pydefect, finite-size charge corrections, 19 runs: 2 to 3 s each on 4 vCPUs, summing to 39 s.", "Its runs, timed or not, include those on the perfect crystal, and the semilocal search for the defect's structures."]}}